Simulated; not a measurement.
{"formula": "LaAlNpO6", "space_group": "P-31c", "property": "Mössbauer parameters", "of": {"nucleus": "237Np"}, "method": {"name": "r²SCAN", "program": "dft", "known_error": "In our tests its isomer shifts missed 6 measured ones by 6 mm/s on average, of a range of 92."}, "notes": ["The parameters are for atoms at rest. They are calculated with harder PAW data than usual. Velocities are for the γ ray of 59.54 keV. They are calculated without the U, on the structure and in the magnetic order that r²SCAN+U gave. The coupling is eQVzz, for the ground level's tabulated quadrupole moment Q of +3886 mb (Stone, IAEA, INDC(NDS)-0833, 2021).", "The isomer shift is against NpAl₂, from the density at the nucleus by a straight line that is fitted to the measured shifts of 6 sites. So few sites, of which only one is in a metal, make the known error itself unsure. The one of Np(VI) was missed by 16 mm/s when it was left out of the fit. We haven't compared this nucleus's calculated couplings with measured ones.", "Spin–orbit coupling is left out, which can move the gradients at and beside Np. In our tests it moved some heavy elements' by next to nothing, and Bi's in Bi₂Se₃ by over half.", "The gradients are those of the magnetic state, whose order, uneven filling of the orbitals or slight distortion can give a site a gradient or an asymmetry that the structure's symmetry forbids.", "The line was fitted to shifts from −57 to +35 mm/s, so one outside that range may be further off.", "The remaining notes are on the crystal's structure and ground state.", "The ground state's moments on neptunium are the spins alone, without the orbital moments that spin–orbit coupling brings. The real moments on neptunium, and their order, may be quite different, or they may vanish.", "With spin–orbit coupling a gap in r²SCAN+U is usually too narrow, so it needn't be nearer the real one than the gap without.", "r²SCAN+U can choose the wrong magnetic order, or give one to a crystal that really has none."], "caution": "The crystal's structure or ground state is in some doubt; see the notes after the results.", "values": {"sites": {"Np": {"isomer_shift_mm_per_s": -62, "quadrupole_coupling_mm_per_s": null}}}, "structure": {"cell": {"a": 5.255, "c": 10.439}, "sites": [["La", "2b", 0, 0, 0], ["Al", "2c", "1/3", "2/3", 0.25], ["Np", "2d", "2/3", "1/3", 0.25], ["O", "12i", 0.0197, 0.3754, 0.146]], "relaxed_in": "r²SCAN+U (U = 1 eV on Np)", "starting_structure": "a calculated one from the Alexandria database"}, "ground_state": {"method": "r²SCAN+U", "program": "dft", "energy_above_hull_meV_per_atom": 46, "magnetic_order": "ferromagnetic", "kind_of_order_is_decided_in_this_method": false}, "notes_on_the_results": {"notes": ["At Np the calculation gives a quadrupole coupling eQVzz of +64.49 mm/s, from Vzz = +33.0 along c and η = 0, with Vzz in 10²¹ V/m².", "No quadrupole coupling is given as a value, since the f shell may be partly filled, and this calculation can't be relied on for which of its orbitals are filled.", "No hyperfine field is given, since at Np it usually comes mostly from the 5f electrons' orbital moment, which needs spin–orbit coupling.", "The remaining notes are on the crystal's structure and ground state.", "The magnetic order is undecided, since the lowest states are too close to rank with confidence.", "The gap depends on the order: in r²SCAN+U and on the same k-points, another state, with opposed spins and no net moment, has a gap that is 0.09 eV wider.", "The electrons with a U may settle in several states, and this is the lowest that a search found in this cell."]}, "run_times": {"this_property": ["r²SCAN single point (18 atoms, 48 k-points, spin-polarised): 32 s on 4 vCPUs (Intel Xeon).", "r²SCAN single point (18 atoms, 196 k-points, spin-polarised): 2.0 min on 16 vCPUs (Intel Xeon).", "r²SCAN single point with electric field gradients (18 atoms, 196 k-points, spin-polarised, 800 eV cutoff): 59 s on 16 vCPUs (Intel Xeon).", "Together these used 50 vCPU-minutes."]}}